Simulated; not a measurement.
{"formula": "HgInSeI", "space_group": "P3m1", "property": "Bader charges", "method": {"name": "r²SCAN+rVV10, with Bader's analysis of the density", "program": "our DFT code", "known_error": "In our tests on over 100 crystals, our DFT code's and VASP's mean charges of an element differed by 0.01 e in the median, and by about 0.3 e at most, in perchlorates, where our DFT code's match a calculation with all the electrons."}, "notes": ["A Bader charge is not an oxidation state: in a salt it's usually smaller, and in an alloy it also counts how the atoms share the space.", "Our own script averages the atoms' charges, and gives any maximum of the density on a bond between two like atoms of a non-metal or metalloid to those atoms.", "The values leave out spin–orbit coupling.", "The remaining notes are on the crystal's structure and ground state.", "Without spin–orbit coupling, a narrow gap in r²SCAN+rVV10 of a compound of Sb, Te, Hg or Tl can be too wide as well as too narrow.", "With spin–orbit coupling a gap in r²SCAN+rVV10 is usually too narrow, so it needn't be nearer the real one than the gap without."], "values": {"mean_charges_e": {"Hg": 0.08, "In": 0.98, "Se": -0.76, "I": -0.3}, "mean_basin_volumes_Å3": {"Hg": 30.9, "In": 23.0, "Se": 35.4, "I": 41.0}}, "structure": {"cell": {"a": 4.106, "c": 8.925}, "sites": [["Hg", "1a", 0, 0, 0], ["In", "1a", 0, 0, 0.2976], ["Se", "1b", "1/3", "2/3", 0.4328], ["I", "1c", "2/3", "1/3", 0.7971]], "relaxed_in": "r²SCAN+rVV10", "starting_structure": "a calculated one from the Alexandria database"}, "ground_state": {"method": "r²SCAN+rVV10", "program": "our DFT code", "energy_above_hull_meV_per_atom": 20, "magnetic_order": "none"}, "run_times": {"this_property": ["Our DFT code, r²SCAN+rVV10 single point with Bader charges (4 atoms, 405 k-points): 22 s on 4 vCPUs (Intel Xeon)."]}}